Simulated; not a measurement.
{"material": "amorphous SiO₂/largely crystalline HfO₂ with an oxide layer of 50% La and 50% Lu, at 10.9×10¹⁴ cations/cm²", "family": "thinner and thicker dipole layers between amorphous silica and largely crystalline hafnia", "design": {"dopant": "La", "codopant": "Lu", "share": 50, "cations": 12}, "added_cations_1e14_per_cm2": {"La": 5.44, "Lu": 5.44}, "method": "Learned potentials made this structure. NEP89 quenched the two films, and PET-MAD relaxed them, and then, with every mass set to 25 u, melted the middle of the stack at 5000 K, held it at 3200 K for 4.5 ps, cooled it to 1400 K in 9 ps and then to 100 K, and relaxed it. r²SCAN at 500 eV (PAW, Γ point, dipole correction) then relaxed it for up to 12 steps, towards 0.12 eV/Å. Atoms tagged 0 stayed where the potentials put them, and those tagged 2 moved as one body. The undoped stacks' and crystalline oxides' values were calculated beforehand in the DFT code, with the same PAW files. A threshold shift is the vacuum step of a blank, which is the same stack with a layer of HfO₂, less this stack's. The blank's layer has as many cations as this one. What HSE06 adds to the blank is taken from a blank with eight. No cell was tested for whether bonds still join the silica to the hafnia.", "check_against_measurements": "At this dose the method failed its check. With La, Al and Y, mean shifts from the blank were 0.37 V off, where predicting no shift gives 0.29, though the three came out in the measured order. From the stack with no layer, which wasn't the check's zero, they were 0.20 V off. The measured values were interpolated or scaled from other doses, and the other elements and quantities are unchecked at this one. Measured with La alone, in other stacks: −55 mV for each 10¹⁴/cm² (Suarez-Segovia et al., IEEE Electron Device Letters), and −0.35 V from a cap of unknown dose (Sato et al., VLSI Symposium 2008). No measured shift was compared for Lu.", "limits": "There is no silicon channel, gate metal or fixed charge, and the layer was put at the interface by hand. The potentials have no explicit long-range electrostatics. PET-MAD's energies favour large dipoles more than r²SCAN's do, so it probably exaggerates differences between layers. The slab's free faces can set its gap. The melt's height is fixed by an assumed volume for each oxide, which the added thickness mostly repeats.", "note": "This is one small glass. Its step scatters from glass to glass by 0.6 to 1.2 V, depending on the layer, so only the mean of many is a prediction. A state's shares are as the DFT code divides it among the atoms, and another division would give other shares.", "zero_of_the_shifts": "The blank only adds HfO₂ to HfO₂, which should shift nothing, yet its vacuum step lies 0.41 ± 0.05 V from that of the stack with no layer, for an unknown cause. So the zero of these shifts is unsure by about that much, and those from the blank were mostly more negative than the measured ones.", "threshold_shift_of_all_cells_V": {"mean": -0.626, "standard_error": 0.07, "cells": 127, "mean_from_the_stack_with_no_layer": -0.213}, "r2SCAN": {"vacuum_step_hafnia_less_silica_eV": -1.988, "slab_gap_eV": 3.782, "highest_filled_state_shares": {"Si": 0.02, "O": 0.91, "Hf": 0.0, "Lu": 0.06, "La": 0.0}, "lowest_empty_state_shares": {"Si": 0.0, "O": 0.41, "Hf": 0.55, "Lu": 0.0, "La": 0.04}, "threshold_shift_V": 0.484, "largest_force_left_eV_per_angstrom": 0.162, "dopants": {"La": {"effective_coordination_number": 5.81, "oxygen_bond_angstrom": 2.467, "share_of_its_oxygens_on_Si": 0.41, "share_of_its_oxygens_on_Hf": 0.52}, "Lu": {"effective_coordination_number": 5.43, "oxygen_bond_angstrom": 2.194, "share_of_its_oxygens_on_Si": 0.44, "share_of_its_oxygens_on_Hf": 0.52}}, "Si_O_Si_bridges": 40, "oxygens_on_one_Si": 16, "O_O_bonds": 0}, "structure_from_the_learned_potentials": {"cell_angstrom": [10.5, 10.5, 31.0], "elements": "Si O Si O O O O O O Si O O Si O O O Si O O O Si O O O Si O O O O O Si O Si Si Si Si Si Si O O O O O Si Si O O O Si O O Si O Si Si O O Si O Si O O O O Si O O O O O Si O O Hf O O O O O O O O Hf Hf O Hf O O Hf O O O O O O O O O Hf Hf Hf Hf Hf Hf Hf O Hf O O O O O Hf Hf Hf Hf O O O Hf O O O Hf O O O Hf O O O O O Hf Hf O O O O Hf O Hf O O Lu O O O Lu La Lu O O La O O La La O O Lu O O O O O O Lu Lu La O O La O", "tags": "001010011000010001111111000001010000111000110110110101100110010001101110211221221112112121212112221212111221111211212211222211222212122112121221111111111111111111111111111111", "positions_angstrom": [[4.132, 8.754, 6.093], [2.688, 8.373, 5.391], [6.816, 10.426, 14.462], [7.721, 10.191, 6.454], [5.492, 0.882, 14.282], [3.812, 10.216, 6.701], [1.936, 1.716, 6.212], [8.61, 3.533, 13.034], [4.727, 6.749, 13.994], [5.612, 3.394, 6.805], [0.353, 2.418, 8.301], [10.269, 0.332, 6.808], [8.254, 7.881, 8.629], [9.407, 2.911, 10.473], [8.756, 3.938, 8.064], [3.432, 5.638, 8.511], [9.342, 2.672, 8.895], [2.011, 1.207, 10.774], [5.047, 9.659, 19.235], [4.344, 0.034, 10.359], [4.378, 8.932, 10.651], [4.13, 2.832, 10.384], [10.279, 5.028, 11.872], [1.462, 6.342, 10.27], [0.407, 1.832, 6.763], [3.043, 1.366, 8.481], [9.001, 9.326, 8.611], [4.945, 4.82, 6.382], [0.233, 7.231, 5.713], [6.556, 6.962, 12.217], [9.237, 6.753, 6.151], [3.179, 8.127, 9.957], [8.638, 3.799, 6.437], [2.546, 6.866, 9.136], [3.883, 5.871, 6.956], [1.753, 7.31, 6.239], [1.026, 6.143, 11.863], [5.255, 5.267, 14.543], [4.471, 8.746, 12.288], [9.83, 2.774, 5.936], [2.514, 5.866, 6.061], [5.71, 3.415, 8.409], [2.762, 1.492, 13.219], [1.455, 1.192, 12.289], [7.04, 8.724, 6.235], [5.101, 3.954, 13.632], [0.587, 2.609, 12.486], [8.46, 1.379, 8.417], [5.57, 3.624, 10.022], [7.81, 0.633, 13.437], [4.424, 7.41, 6.981], [6.443, 6.75, 10.602], [5.634, 8.903, 5.431], [4.172, 9.281, 17.901], [9.794, 3.474, 11.935], [9.16, 6.843, 7.774], [8.917, 5.226, 5.724], [3.432, 1.386, 10.033], [7.918, 7.057, 9.98], [3.354, 1.25, 6.912], [6.888, 8.104, 7.757], [2.236, 5.481, 12.686], [7.098, 3.296, 6.14], [4.581, 2.198, 6.401], [8.854, 0.055, 7.567], [0.696, 10.403, 12.765], [6.594, 2.866, 10.967], [1.863, 7.658, 7.858], [5.774, 5.293, 10.267], [5.646, 8.084, 10.104], [5.549, 7.856, 13.15], [8.114, 7.74, 5.488], [9.244, 1.531, 25.554], [3.283, 2.81, 17.571], [0.803, 6.341, 21.059], [6.434, 1.529, 25.605], [9.244, 5.034, 25.552], [8.076, 8.542, 21.925], [1.504, 3.28, 23.793], [4.0, 8.53, 25.556], [2.433, 10.278, 20.176], [8.066, 10.274, 19.698], [1.976, 5.088, 19.89], [0.039, 10.278, 25.181], [8.67, 5.367, 17.146], [4.422, 3.263, 21.491], [3.995, 1.536, 25.55], [8.493, 5.03, 21.97], [7.872, 1.531, 24.082], [5.724, 3.677, 19.99], [4.036, 6.779, 23.596], [2.269, 4.546, 17.845], [9.25, 8.532, 25.555], [2.873, 1.628, 21.982], [2.825, 8.39, 21.872], [3.992, 5.034, 25.556], [6.434, 5.029, 25.606], [4.029, 3.287, 23.596], [7.02, 5.088, 20.493], [5.289, 6.78, 25.181], [4.134, 10.185, 21.394], [2.623, 5.032, 24.08], [9.38, 3.117, 21.436], [9.545, 6.993, 21.559], [4.4, 6.775, 21.505], [6.755, 3.281, 23.792], [0.041, 6.78, 25.177], [5.194, 2.751, 17.568], [5.379, 8.561, 21.554], [3.016, 4.924, 21.79], [8.299, 3.542, 19.823], [9.281, 3.279, 23.598], [1.703, 1.682, 20.294], [8.732, 10.178, 17.342], [7.871, 5.031, 24.081], [1.659, 8.23, 20.031], [9.284, 10.279, 23.597], [1.185, 5.031, 25.603], [8.47, 6.684, 19.912], [9.103, 10.308, 21.42], [1.184, 1.53, 25.609], [6.441, 8.532, 25.607], [6.758, 10.28, 23.789], [5.284, 3.281, 25.179], [4.236, 5.163, 15.854], [8.093, 1.586, 21.941], [6.76, 6.782, 23.795], [5.292, 10.279, 25.18], [1.508, 10.281, 23.793], [4.034, 10.277, 23.598], [10.486, 1.303, 21.222], [9.284, 6.782, 23.595], [3.134, 3.144, 19.844], [2.627, 8.532, 24.081], [2.62, 1.531, 24.082], [2.695, 2.154, 15.804], [5.625, 5.132, 21.974], [1.51, 6.782, 23.787], [0.524, 3.602, 20.237], [0.035, 3.279, 25.182], [3.211, 6.751, 19.888], [7.876, 8.531, 24.082], [1.191, 8.529, 25.604], [5.24, 1.337, 21.114], [1.425, 10.271, 17.168], [8.761, 1.636, 17.748], [2.201, 9.242, 15.314], [4.736, 8.02, 17.049], [6.881, 8.464, 19.911], [6.596, 1.78, 19.042], [9.644, 7.172, 17.815], [0.351, 7.284, 12.834], [10.47, 9.236, 18.385], [2.468, 3.715, 14.0], [10.137, 10.215, 15.941], [7.75, 8.267, 17.772], [2.43, 6.764, 16.57], [9.365, 5.58, 14.482], [1.524, 1.698, 18.253], [0.358, 4.232, 15.391], [0.385, 8.983, 14.238], [1.016, 6.608, 18.632], [5.857, 6.541, 19.7], [6.397, 8.845, 14.1], [7.259, 10.364, 16.022], [0.006, 8.805, 21.139], [2.621, 8.689, 18.177], [3.563, 0.424, 14.89], [6.727, 2.466, 12.975], [6.352, 6.327, 17.17], [6.797, 5.516, 15.034], [0.065, 7.246, 15.826], [10.069, 3.495, 17.545], [3.802, 0.158, 17.12]]}, "structure_after_r2SCAN": {"cell_angstrom": [10.5, 10.5, 31.0], "elements": "Si O Si O O O O O O Si O O Si O O O Si O O O Si O O O Si O O O O O Si O Si Si Si Si Si Si O O O O O Si Si O O O Si O O Si O Si Si O O Si O Si O O O O Si O O O O O Si O O Hf O O O O O O O O Hf Hf O Hf O O Hf O O O O O O O O O Hf Hf Hf Hf Hf Hf Hf O Hf O O O O O Hf Hf Hf Hf O O O Hf O O O Hf O O O Hf O O O O O Hf Hf O O O O Hf O Hf O O Lu O O O Lu La Lu O O La O O La La O O Lu O O O O O O Lu Lu La O O La O", "tags": "001010011000010001111111000001010000111000110110110101100110010001101110211221221112112121212112221212111221111211212211222211222212122112121221111111111111111111111111111111", "positions_angstrom": [[4.132, 8.754, 6.093], [2.688, 8.373, 5.391], [7.189, 10.426, 14.146], [7.721, 10.191, 6.454], [5.941, 1.008, 14.171], [3.812, 10.216, 6.701], [1.936, 1.716, 6.212], [8.793, 3.566, 12.99], [4.916, 6.709, 14.154], [5.612, 3.394, 6.805], [0.353, 2.418, 8.301], [10.269, 0.332, 6.808], [8.254, 7.881, 8.629], [9.488, 2.888, 10.477], [8.756, 3.938, 8.064], [3.432, 5.638, 8.511], [9.342, 2.672, 8.895], [1.972, 1.296, 10.646], [5.718, 9.764, 18.897], [4.306, 0.016, 10.416], [4.358, 8.909, 10.683], [4.186, 2.809, 10.42], [10.874, 4.64, 11.991], [1.495, 6.264, 10.244], [0.407, 1.832, 6.763], [3.043, 1.366, 8.481], [9.001, 9.326, 8.611], [4.945, 4.82, 6.382], [0.233, 7.231, 5.713], [6.536, 6.907, 12.204], [9.237, 6.753, 6.151], [3.151, 8.119, 9.989], [8.638, 3.799, 6.437], [2.546, 6.866, 9.136], [3.883, 5.871, 6.956], [1.753, 7.31, 6.239], [1.282, 6.048, 11.855], [5.483, 5.138, 14.461], [4.451, 8.676, 12.329], [9.83, 2.774, 5.936], [2.514, 5.866, 6.061], [5.71, 3.415, 8.409], [2.88, 1.24, 13.008], [1.532, 0.92, 12.148], [7.04, 8.724, 6.235], [5.267, 3.951, 13.412], [0.527, 2.168, 12.579], [8.46, 1.379, 8.417], [5.597, 3.636, 10.002], [8.034, 0.553, 12.955], [4.424, 7.41, 6.981], [6.431, 6.742, 10.584], [5.634, 8.903, 5.431], [4.792, 9.347, 17.602], [9.993, 3.267, 11.951], [9.16, 6.843, 7.774], [8.917, 5.226, 5.724], [3.45, 1.388, 10.02], [7.909, 7.065, 9.983], [3.354, 1.25, 6.912], [6.888, 8.104, 7.757], [2.627, 5.689, 12.663], [7.098, 3.296, 6.14], [4.581, 2.198, 6.401], [8.854, 0.055, 7.567], [0.962, 9.983, 12.387], [6.724, 2.882, 10.821], [1.863, 7.658, 7.858], [5.764, 5.293, 10.246], [5.626, 8.081, 10.121], [5.592, 7.821, 13.158], [8.114, 7.74, 5.488], [10.048, 1.634, 25.24], [3.906, 3.113, 17.054], [1.564, 6.448, 20.874], [7.239, 1.631, 25.29], [10.049, 5.136, 25.238], [8.825, 8.64, 21.615], [2.309, 3.382, 23.478], [4.804, 8.632, 25.241], [3.156, 10.401, 19.901], [8.736, 10.39, 19.403], [2.646, 5.217, 19.618], [0.843, 10.38, 24.867], [9.214, 5.474, 16.859], [5.149, 3.381, 21.141], [4.799, 1.638, 25.236], [9.238, 5.121, 21.663], [8.677, 1.633, 23.767], [6.45, 3.795, 19.634], [4.84, 6.882, 23.281], [2.626, 4.657, 17.604], [10.055, 8.634, 25.241], [3.628, 1.768, 21.657], [3.59, 8.489, 21.58], [4.796, 5.136, 25.242], [7.238, 5.132, 25.291], [4.834, 3.389, 23.281], [7.769, 5.161, 20.187], [6.093, 6.883, 24.867], [4.869, 10.306, 21.069], [3.428, 5.134, 23.765], [10.123, 3.195, 21.131], [10.281, 7.089, 21.245], [5.161, 6.853, 21.181], [7.559, 3.383, 23.478], [0.846, 6.883, 24.862], [5.78, 2.797, 17.224], [6.108, 8.675, 21.239], [3.79, 5.04, 21.505], [9.051, 3.612, 19.514], [10.085, 3.382, 23.284], [2.46, 1.827, 19.939], [9.347, 10.256, 16.947], [8.676, 5.133, 23.767], [2.42, 8.329, 19.805], [10.088, 10.381, 23.283], [1.99, 5.133, 25.288], [9.19, 6.764, 19.607], [9.832, 10.417, 21.072], [1.989, 1.632, 25.294], [7.246, 8.634, 25.292], [7.563, 10.382, 23.475], [6.089, 3.383, 24.865], [4.479, 4.855, 15.764], [8.857, 1.672, 21.66], [7.564, 6.884, 23.48], [6.096, 10.381, 24.865], [2.312, 10.383, 23.479], [4.839, 10.38, 23.284], [11.209, 1.382, 20.796], [10.089, 6.884, 23.281], [3.858, 3.323, 19.484], [3.432, 8.634, 23.767], [3.425, 1.633, 23.768], [3.248, 2.17, 15.45], [6.399, 5.206, 21.671], [2.315, 6.885, 23.473], [1.277, 3.708, 20.049], [0.839, 3.382, 24.867], [3.949, 6.827, 19.58], [8.681, 8.633, 23.768], [1.996, 8.631, 25.29], [5.975, 1.446, 20.784], [2.033, 10.382, 16.877], [9.31, 1.694, 17.368], [2.734, 9.128, 15.079], [5.322, 8.03, 16.819], [7.586, 8.587, 19.621], [7.205, 1.851, 18.656], [10.275, 7.264, 17.599], [0.373, 7.065, 12.754], [11.011, 9.37, 17.973], [2.592, 3.577, 13.608], [10.764, 10.322, 15.562], [8.367, 8.347, 17.477], [2.995, 6.868, 16.279], [9.682, 5.498, 14.365], [2.188, 1.833, 17.923], [0.753, 4.101, 15.124], [0.867, 8.817, 14.085], [1.648, 6.802, 18.463], [6.579, 6.637, 19.449], [6.463, 8.916, 13.962], [7.879, 10.326, 15.601], [0.717, 8.9, 20.776], [3.239, 8.808, 17.932], [4.029, 0.351, 14.554], [6.949, 2.484, 12.81], [6.966, 6.427, 16.955], [7.038, 5.369, 14.886], [0.658, 7.189, 15.626], [10.704, 3.53, 17.316], [4.415, 0.144, 16.724]]}, "run_times": ["melt and quench of 2 cells with the learned potential PET-MAD, 64 runs (174 atoms): 2,757 to 5,370 s each on 4 vCPUs (AMD EPYC, Intel Xeon).", "r²SCAN relaxation, 128 runs (174 atoms): 119 to 1,285 s each on 16 vCPUs (AMD EPYC, Intel Xeon).", "HSE06 single point, 3 runs (174 atoms): 583 to 1,109 s each on 16 vCPUs (AMD EPYC, Intel Xeon)."]}